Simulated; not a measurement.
{"formula": "Mn7SiO12", "space_group": "I4_1/acd", "property": "the elastic constants, and the bulk, shear and Young's moduli", "method": {"name": "small strains, starting from the crystal as relaxed in revPBE", "program": "our DFT code", "run_in": "revPBE", "as_run": ["Our DFT code strained the relaxed crystal, in revPBE."], "in_general": "The cell is strained slightly along each independent direction, its atoms are relaxed, and the elastic constants are read from the stresses, in the ground state's own method and magnetic order. The moduli are Hill's means for a dense polycrystal at 0 K. They say how a perfect crystal gives at first, and nothing of when it yields or breaks. Our DFT code, VASP or ABINIT gives the forces and stresses, and our own scripts fit the constants to them. Outside our DFT code they also relax the atoms, and they correct VASP's stress for its cutoff."}, "notes": ["Our DFT code strained the relaxed crystal, in revPBE."], "structure": {"origin_choice": 2, "cell": {"a": 9.609, "c": 18.842}, "sites": [["Mn", "8b", 0, 0.25, 0.125], ["Mn", "16c", 0, 0, 0], ["Mn", "16e", 0.0367, 0, 0.25], ["Mn", "16f", 0.2308, 0.4808, 0.125], ["Si", "8a", 0, 0.25, 0.375], ["O", "32g", 0.0715, 0.1306, 0.9257], ["O", "32g", 0.0956, 0.1007, 0.6926], ["O", "32g", 0.1479, 0.0679, 0.0558]], "relaxed_in": "revPBE", "starting_structure": "a measured one from the Crystallography Open Database"}, "values": {"bulk_modulus_in_GPa": 155, "shear_modulus_in_GPa": 64, "Young's_modulus_in_GPa": 169}, "notes_on_the_results": {"notes": ["Elastic constants in GPa (atoms relaxed under strains of about 1%, x along a and y in the plane of a and b, averaged over magnetic domains): C₁₁ = 227, C₁₂ = 110, C₁₃ = 114, C₃₃ = 265, C₄₄ = 71.8, C₆₆ = 53.0.", "A polycrystal, by Hill's mean: bulk modulus 155 GPa, shear modulus 64.2 GPa, Young's modulus 169 GPa, Poisson's ratio 0.32."]}, "run_times": {"this_calculation": ["Our DFT code, revPBE relaxation in a fixed cell for the elastic constants, 4 runs (80 atoms, 5×5×5 k-mesh, spin-polarised): from 81 min (10 steps) to 2.2 h (11 steps) on 32 vCPUs, summing to 7.1 h.", "Our DFT code, revPBE relaxation in a fixed cell for the elastic constants, 3 runs (80 atoms, 5×5×5 k-mesh, spin-polarised): from 73 min (3 steps) to 8.1 h (13 steps) on 16 vCPUs, summing to 17 h.", "Our DFT code, revPBE single point for the elastic constants (80 atoms, 5×5×5 k-mesh, spin-polarised): 80 min on 16 vCPUs (Intel Xeon).", "Together these used 524 vCPU-hours."]}}